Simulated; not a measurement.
{"material": "amorphous Sb₁₁Te₅₀Se₃₉", "nominal_atomic_percent": {"Sb": 11.0, "Se": 39.0, "Te": 50.0}, "how_its_cells_were_made": "A learned potential (a NEP) cooled 6 melts of about 100 atoms (starting temperature 1200 K) at 0.7 K/ps, under 0.3 GPa, and another, PET-MAD, annealed them. VASP, in r²SCAN+rVV10 without spin, then relaxed each glass's atoms and volume at 0 K. The melts were cooled under a load, which was chosen to bring six trial glasses near their measured densities. So fast a quench leaves more disorder than a real glass has, and the composition may really crystallise or unmix.", "cell": "Number 5 of 6. One cell's values scatter about the glass's.", "atoms_in_the_cell": {"Sb": 10, "Se": 38, "Te": 49}, "structure": {"method": "A learned potential's quench, last relaxed in r²SCAN+rVV10 by our DFT code.", "cubic_cell_side_angstrom": 14.895, "positions_angstrom": {"Sb": [[3.78, 4.5, 14.44], [1.57, 5.72, 7.04], [2.95, 2.79, 3.68], [9.77, 9.24, 12.98], [6.24, 7.23, 13.04], [0.55, 2.64, 0.53], [2.65, 7.98, 14.4], [3.03, 11.47, 12.99], [3.84, 0.67, 0.26], [7.13, 2.78, 8.54]], "Se": [[5.24, 14.33, 4.83], [5.05, 4.23, 12.06], [13.23, 10.82, 3.47], [3.91, 7.98, 12.12], [14.81, 9.83, 5.03], [14.71, 0.25, 8.31], [0.99, 2.47, 5.4], [2.79, 12.39, 7.53], [5.36, 6.65, 0.51], [12.45, 3.78, 2.02], [3.15, 5.35, 9.08], [1.98, 0.71, 2.12], [11.76, 7.69, 8.37], [2.36, 2.23, 13.55], [7.35, 0.36, 9.53], [14.89, 4.94, 13.93], [10.23, 1.48, 12.81], [9.79, 12.62, 13.2], [1.61, 4.42, 2.12], [5.14, 2.88, 1.03], [3.56, 10.27, 0.32], [3.5, 5.2, 5.41], [2.12, 7.88, 2.8], [2.01, 12.74, 9.7], [3.32, 11.92, 4.08], [7.31, 9.52, 13.98], [9.14, 9.97, 10.43], [1.66, 13.27, 14.36], [3.2, 14.55, 10.66], [5.2, 12.9, 13.1], [5.95, 12.24, 9.26], [4.88, 10.22, 3.65], [9.31, 2.65, 7.14], [13.11, 14.51, 14.28], [14.48, 10.94, 1.49], [12.85, 13.91, 7.69], [5.51, 2.32, 6.56], [8.5, 8.08, 9.11]], "Te": [[11.51, 1.08, 10.58], [10.43, 5.75, 4.74], [5.94, 1.85, 12.06], [1.7, 0.13, 6.39], [11.74, 4.07, 10.46], [7.86, 8.93, 2.49], [9.17, 14.36, 7.91], [8.4, 4.77, 1.44], [11.0, 13.39, 2.22], [0.27, 8.97, 13.01], [6.84, 4.73, 3.74], [10.3, 11.41, 5.61], [0.56, 8.94, 9.4], [13.02, 11.46, 11.04], [0.28, 2.94, 10.05], [13.56, 0.29, 3.41], [0.0, 7.43, 4.14], [9.96, 6.62, 11.92], [2.74, 1.8, 9.32], [7.74, 7.15, 4.8], [8.57, 12.5, 1.19], [10.44, 4.83, 8.04], [6.66, 11.27, 11.7], [7.35, 0.11, 1.37], [8.11, 11.72, 7.73], [9.69, 14.06, 4.71], [13.76, 8.64, 0.44], [0.14, 14.48, 12.68], [11.12, 5.93, 14.37], [4.61, 10.1, 8.28], [2.17, 8.56, 7.04], [10.38, 8.88, 1.51], [13.9, 6.65, 9.55], [8.43, 3.17, 12.32], [13.57, 11.44, 8.27], [7.56, 10.77, 4.88], [1.5, 5.24, 11.1], [12.9, 4.13, 4.58], [5.05, 13.45, 2.43], [11.72, 1.43, 5.14], [6.0, 7.82, 9.43], [6.88, 1.44, 4.5], [10.72, 12.96, 10.68], [10.12, 2.67, 1.84], [0.11, 13.32, 4.81], [12.07, 12.13, 14.29], [4.04, 7.79, 4.52], [12.66, 3.75, 13.56], [11.84, 7.87, 5.8]]}}, "density": {"method": "The volume that VASP's r²SCAN+rVV10 gave after the learned potential's quench.", "known_error": "It was about 4% under the measured density in 32 chalcogenide glasses and films.", "g_per_cm3": 5.26}, "thermal_conductivity": {"method": "Calculated by the harmonic theory of Allen and Feldman, in r²SCAN+rVV10 without spin, by our plane-wave PAW DFT code. That relaxed the cell's atoms again at its volume, to 0.003 eV/Å, and found its force constants by perturbation theory, at 300 eV and Γ. They were interpolated to 4×4×4 wavevectors, with the long-ranged forces of the Born charges. A mode's diffusivity sums its couplings to the others by the heat flux, and we gave that sum's delta function a Gaussian's standard deviation of 0.3 meV, which is four spacings of the lower half of the modes. The modes have Bose–Einstein statistics, and the structure is frozen at every temperature. Anharmonicity, the long free paths of sound waves, any electrons' heat and a film's interfaces are left out.", "known_error": "It usually reads low, and it failed its check on changes. For about 35 chalcogenide glasses and films at room temperature, it gave a median of about 0.75 of the measured value, and 0.6 to 1.15 for eight in ten. Most bulk selenides read about 0.7, as did Ge₂Sb₂Te₅, the best-measured film, while one laboratory's films and two Te-rich glasses mostly read high. It followed the changes among bulk Ge–Ga–Se glasses, but among like tellurides it did worse than assuming none. Other temperatures are unchecked, and many such glasses soften or crystallise below 600 K.", "cautions": ["Some of these results are doubtful; see the notes after them."], "at_300_k_w_per_m_k": 0.15, "along_x_y_and_z_at_300_k_w_per_m_k": [0.135, 0.173, 0.142], "by_temperature_w_per_m_k": {"100 K": 0.141, "150 K": 0.147, "200 K": 0.149, "250 K": 0.15, "300 K": 0.15, "400 K": 0.151, "500 K": 0.151, "600 K": 0.151}, "notes_on_the_results": {"cautions": ["In this cell, some interpolated modes away from Γ are imaginary, and are left out."]}}, "dielectric_response": {"method": "Perturbation theory in r²SCAN+rVV10 by our DFT code, on one shifted k-point, with the ions' part from the harmonic modes at Γ. One soft mode can dominate that part in a cell.", "known_error": "These weren't checked against measurements, and defect levels in a quenched cell's gap can inflate them. In 99 chalcogenide cells the electronic constant was a median 6% above that of a method in VASP, and the static one 9%. In this cell, the program warned that the k-points may be too few for this response.", "electronic_dielectric_constant": 15.7, "static_dielectric_constant": 39.6, "mean_born_charges_e": {"Sb": 3.29, "Se": -1.4, "Te": 0.41}}, "run_times": ["r²SCAN+rVV10 relaxation, perturbation theory with a field and Allen–Feldman sums in our DFT code (97 atoms): 1,133 s on 16 vCPUs (AMD EPYC)."]}